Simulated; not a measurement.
{"formula": "Mn6O11F", "space_group": "C2", "property": "orbital make-up of the electronic states", "method": {"name": "r²SCAN+U (U = 1.7 eV on Mn), with Löwdin's projections of the states", "program": "our DFT code", "known_error": "In our tests on eleven compounds of Cr to Ni, VASP's U, which acts on other orbitals than our DFT code's, gave the d states 1 to 9 points more of the valence edge, in one made the lowest empty state another band's, and moved the d states' centre up by up to 0.4 eV and the anion's p down by up to 0.6 in the five where those were compared, while another choice of orbitals often changes a share by 10 to 60% of itself."}, "notes": ["Our DFT code projects the states on free atoms' orbitals, made orthogonal by Löwdin's method, and our own script averages over energy, so counts and shares are approximate.", "A shell's centre is the mean energy of the middle 80% of its filled states, over all its element's atoms, and its marks are the means around their 10% and 90% points. Its count includes its share of the bonds, so a formally empty shell has one too.", "What a shell has below the lowest energy that is counted, as in the 2s bands of N, O and F, is left out, so its count can be short.", "Energies are from the Fermi level, and states are counted down to −12 eV. A shell may have gaps between its marks, so its centre is a mean and needn't be a level. Weight in a distant band can pull a mark far out, and the centre too.", "The U lowers the filled states of the shell that it acts on and raises the empty ones, so these figures depend on its size.", "Densities of states are of both spins, and are converged to about 5%, except beside narrow peaks and in dips. Those at the Fermi level are averaged over about 0.1 eV, so beside a steep edge they take in its tail.", "The rest of the states lies in shells that aren't named, such as most elements' outer s, or in no orbital, as between the atoms. Most metals' empty p shells aren't projected on, so their neighbours' counts and shares take in part of that weight.", "The remaining notes are on the crystal's structure and ground state.", "r²SCAN+U can choose the wrong magnetic order, or give one to a crystal that really has none."], "caution": "The crystal's structure or ground state is in some doubt; see the notes after the results.", "structure": {"cell": {"a": 8.496, "b": 6.347, "c": 6.841, "beta": 111.55}, "sites": [["Mn", "2a", 0, 0, 0], ["Mn", "2b", 0, 0.0193, 0.5], ["Mn", "4c", 0.1666, 0.5241, 0.6667], ["Mn", "4c", 0.1749, 0.5285, 0.1754], ["O", "2a", 0, 0.7114, 0], ["O", "4c", 0.0658, 0.5215, 0.3703], ["O", "4c", 0.1011, 0.0202, 0.2942], ["O", "4c", 0.1646, 0.2168, 0.6643], ["O", "4c", 0.1655, 0.828, 0.6659], ["O", "4c", 0.2301, 0.0192, 0.0346], ["F", "2a", 0, 0.3204, 0]], "relaxed_in": "r²SCAN+U (U = 1.7 eV on Mn)", "starting_structure": "a calculated one from the Materials Project"}, "values": {"filled_shells": {"Mn 3d": {"electrons_per_atom": 4.8, "centre_eV": -5.1, "lower_mark_eV": -7.3, "upper_mark_eV": -2.3}, "O 2p": {"electrons_per_atom": 4.9, "centre_eV": -4.21, "lower_mark_eV": -7.0, "upper_mark_eV": -1.7}, "F 2p": {"electrons_per_atom": 5.6, "centre_eV": -6.53, "lower_mark_eV": -8.1, "upper_mark_eV": -4.2}}, "states_at_the_fermi_level_per_eV_per_atom": 0.11, "mean_states_per_eV_per_atom_in_ranges_from_the_fermi_level": {"−1.5 to 0 eV": 0.16, "−0.3 to 0 eV": 0.092, "0 to 0.3 eV": 0.16, "0 to 1.5 eV": 0.3}, "shares_at_the_fermi_level_percent": {"Mn 3d": 62, "O 2p": 27, "F 2p": 2, "the rest": 9}, "states_at_the_fermi_level_per_eV_per_atom_of_its_element": {"Mn 3d": 0.2, "O 2p": 0.049, "F 2p": 0.038}}, "ground_state": {"method": "r²SCAN+U", "program": "our DFT code", "energy_above_hull_meV_per_atom": 28, "magnetic_order": "antiferromagnetic", "kind_of_order_is_decided_in_this_method": false}, "notes_on_the_results": {"notes": ["Within 1.5 eV of the Fermi level the density of states, per eV and atom and averaged over about 0.1 eV, is highest (0.61) at the lower end of that range. Within 1.5 eV of the Fermi level it is lowest (0.012) at −0.85 eV.", "The remaining notes are on the crystal's structure and ground state.", "The magnetic order is undecided, since the lowest states are too close to rank with confidence.", "The electrons with a U may settle in several states, and this is the lowest that a search found in this cell.", "The crystal comes out as a metal with its U, which suits insulators: a U favours moments, and an order of charges or orbitals that would open a gap can be missed."]}, "run_times": {"this_property": ["Our DFT code, r²SCAN+U single point with density of states (36 atoms, 180 k-points, 1,089-point k-mesh for the density of states, spin-polarised): 12 min on 16 vCPUs (AMD EPYC)."]}}